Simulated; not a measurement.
{"formula": "NaAgMn2Cl6", "space_group": "R3", "property": "magnetic ground state among collinear orders", "method": {"name": "r²SCAN+U (U = 1.7 eV on Mn)", "program": "dft", "known_error": "On oxides and halides with a U in our tests, it told rightly whether a magnet has a net moment or is an antiferromagnet in 158 of 184, missed measured ordered moments by 0.3 μB on average, and gave an order to 10 of 11 that really have none. Its competing phases and elements may have used any of our builds. Put on one zero, their energies agreed within 0.13 meV per atom in nine of ten, but about one magnetic run in fifty ended in another state."}, "notes": ["The moments are spins alone, and a site's is that within a sphere whose radius is about 0.4 of its atom's shortest bond.", "A label such as Mn1 counts that element's sites, in the structure's order.", "In our tests on five chlorides and bromides, the gap in r²SCAN with a U was up to 1.5 eV too narrow."], "caution": "Some of these results are doubtful; see the notes after them.", "structure": {"cell": {"a": 6.692, "c": 17.576}, "sites": [["Na", "3a", 0, 0, 0], ["Ag", "3a", 0, 0, 0.4892], ["Mn", "3a", 0, 0, 0.205], ["Mn", "3a", 0, 0, 0.7015], ["Cl", "9b", 0.048, 0.3415, 0.7796], ["Cl", "9b", 0.0501, 0.7076, 0.2791]], "relaxed_in": "r²SCAN+U (U = 1.7 eV on Mn)", "starting_structure": "a calculated one from the Alexandria database"}, "values": {"magnetic_order": "ferrimagnetic", "kind_of_order_is_decided_in_this_method": true, "net_moment_μB_per_formula_unit": 0.0, "site_moments_μB": {"Mn1": 4.48, "Mn2": -4.5}, "list_of_orders": [{"order": "the ground state's order (spins opposed in all of the Mn1–Mn2 pairs at 4.81 Å and all at 4.89 Å)", "energy_meV_per_magnetic_atom": -26}, {"order": "spins opposed in 2/3 of the Mn1–Mn2 pairs at 4.81 Å and 2/3 at 4.89 Å", "energy_meV_per_magnetic_atom": -18.2}, {"order": "spins opposed in all of the Mn1–Mn2 pairs at 4.81 Å and none at 4.89 Å", "energy_meV_per_magnetic_atom": -15.2}, {"order": "spins opposed in 2/3 of the Mn1–Mn2 pairs at 4.81 Å and 1/3 at 4.89 Å", "energy_meV_per_magnetic_atom": -14.1}, {"order": "parallel spins", "energy_meV_per_magnetic_atom": 0}]}, "ground_state": {"method": "r²SCAN+U", "program": "dft", "energy_above_hull_meV_per_atom": 20}, "notes_on_the_results": {"notes": ["By their coarse meshes of k-points, the list's energies can be several meV off.", "Its opposed Mn moments are equal, as in an antiferromagnet, and it counts as ferrimagnetic only because no symmetry relates their sites. Spins are opposed in all of the Mn1–Mn2 pairs at 4.81 Å and in all at 4.89 Å. The pairs that Cl bridges at over 140° are Mn–Cl–Mn at 4.81 Å (142°) and 4.89 Å (142°), all opposed.", "This is the lowest state found from eight collinear starts. The list's distances and energies, per Mn, are from rougher runs with fewer k-points, on the structure relaxed from parallel spins. With the full k-points, and relaxed only where that promised a gain, this state lies 26 meV per Mn below parallel spins. Relaxing this order promised next to no gain, so its structure is the one to which the parallel start relaxed. The list leaves out further states, from −13.3 up."]}}